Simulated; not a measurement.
{"formula": "BaPt5Sn3", "space_group": "Cmcm", "property": "Mössbauer parameters", "of": {"nucleus": "119Sn"}, "method": {"name": "r²SCAN", "program": "dft", "known_error": "In our tests its isomer shifts missed 27 measured ones by 0.12 mm/s on average, and its splittings were typically a quarter off, and too large for tin(II)."}, "notes": ["The parameters are for atoms at rest. Velocities are for the γ ray of 23.87 keV. The splitting has the sign of eQVzz, for the excited level's tabulated quadrupole moment Q of −132 mb (Stone, IAEA, INDC(NDS)-0833, 2021). A site's number counts its element's sites in the structure's order.", "The isomer shift is against CaSnO₃ or SnO₂, from the density at the nucleus by a straight line that is fitted to the measured shifts of 27 sites. How well it ranks similar crystals hasn't been tested.", "Spin–orbit coupling is left out, which can move the gradients at and beside Pt and Sn. In our tests it moved some heavy elements' by next to nothing, and Bi's in Bi₂Se₃ by over half."], "values": {"sites": {"Sn1": {"isomer_shift_mm_per_s": 1.52, "quadrupole_splitting_mm_per_s": -0.61, "Vzz_1e21_V_per_m2": 7.26, "asymmetry": 0.25, "Vzz_axis": "along b"}, "Sn2": {"isomer_shift_mm_per_s": 1.54, "quadrupole_splitting_mm_per_s": 0.89, "Vzz_1e21_V_per_m2": -10.7, "asymmetry": 0.21, "Vzz_axis": "towards a neighbouring Pt"}}, "mean_isomer_shift_mm_per_s": 1.53}, "structure": {"cell": {"a": 4.208, "b": 13.735, "c": 13.549}, "sites": [["Ba", "4c", 0, 0.1709, 0.25], ["Pt", "4a", 0, 0, 0], ["Pt", "8f", 0, 0.1903, 0.5787], ["Pt", "8f", 0, 0.4685, 0.1459], ["Sn", "4c", 0, 0.9028, 0.25], ["Sn", "8f", 0, 0.3726, 0.5322]], "relaxed_in": "r²SCAN", "starting_structure": "a calculated one from the Alexandria database"}, "ground_state": {"method": "r²SCAN", "program": "dft", "energy_above_hull_meV_per_atom": 44, "magnetic_order": "none"}, "notes_on_the_results": {"notes": ["By Löwdin's projections, Sn1's valence shell holds 1.38 s and 2.79 p electrons, of which the p orbital along the axis of Vzz holds 0.91 electrons, and the two across it 0.94 each on average; Sn2's valence shell holds 1.40 s and 2.72 p electrons, of which the p orbital along the axis of Vzz holds 0.96 electrons, and the two across it 0.88 each on average. These counts move charge from anions to cations, so they compare only between sites with like neighbours, and to about 0.03 electron. In our tests an imbalance of under 0.2 electron followed the gradient poorly. In a few test crystals an s electron was worth about +3.6 mm/s of shift, and a p electron −0.4."]}, "run_times": {"this_property": ["r²SCAN single point with electric field gradients, 2 runs (18 atoms): 36 s (240 k-points) and 58 s (576 k-points) on 16 vCPUs (Intel Xeon).", "r²SCAN single point (18 atoms, 240 k-points): 45 s on 16 vCPUs (Intel Xeon).", "Together these used 37 vCPU-minutes."]}}